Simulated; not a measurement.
{"formula": "ZrAl5", "space_group": "Cmmm", "property": "Bader charges", "method": {"name": "r²SCAN, with Bader's analysis of the density", "program": "our DFT code", "known_error": "In our tests on over 100 crystals, our DFT code's and VASP's mean charges of an element differed by 0.01 e in the median, and by about 0.3 e at most, in perchlorates, where our DFT code's match a calculation with all the electrons."}, "notes": ["Sites are numbered by element in the order of the structure's list, and are given only where an element's atoms differ by 0.05 e or more.", "A Bader charge is not an oxidation state: in a salt it's usually smaller, and in an alloy it also counts how the atoms share the space.", "Our own script averages the atoms' charges, and gives any maximum of the density on a bond between two like atoms of a non-metal or metalloid to those atoms.", "Electrons between the atoms, as in an electride, count as an atom's unless the density has a maximum there."], "structure": {"cell": {"a": 4.064, "b": 12.653, "c": 3.937}, "sites": [["Zr", "2a", 0, 0, 0], ["Al", "2c", 0.5, 0, 0.5], ["Al", "4i", 0, 0.3329, 0], ["Al", "4j", 0, 0.1724, 0.5]], "relaxed_in": "r²SCAN", "starting_structure": "a calculated one from the Alexandria database"}, "values": {"mean_charges_e": {"Zr": 0.81, "Al": -0.16}, "charges_of_unlike_sites_e": {"Al1": -0.29, "Al2": -0.08, "Al3": -0.18}, "mean_basin_volumes_Å3": {"Zr": 16.6, "Al": 16.9}}, "ground_state": {"method": "r²SCAN", "program": "our DFT code", "energy_above_hull_meV_per_atom": 87, "magnetic_order": "none"}, "run_times": {"this_property": ["Our DFT code, r²SCAN single point with Bader charges (6 atoms, 864 k-points): 21 s on 4 vCPUs (Intel Xeon)."]}}